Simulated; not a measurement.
{"formula": "Pd5AuZn4", "space_group": "P4/mmm", "property": "plasma frequency and Fermi velocity", "method": {"name": "r²SCAN", "program": "The DFT code and BoltzTraP2 26.3.1", "known_error": "In our tests on 28 metals, its plasma frequencies missed the measured ones by 13% in the median and were mostly too high, most of all in the magnets Fe and FeSn, at 1.7 and 2.6 times the measured."}, "notes": ["BoltzTraP2 interpolated the bands from 156 irreducible k-points. The sums over the Fermi surface are at 300 K, without spin–orbit coupling. The plasma frequency is Drude's, unscreened. All electrons are taken to have one mean free path λ, which isn't calculated. Correlations that make electrons heavier are left out."], "values": {"plasma_frequency_eV": 6.73, "rms_fermi_velocity_1e5_m_per_s": 10.5, "resistivity_times_mean_free_path_1e-16_ohm_m2": 12.0, "lowest_plasma_frequency_eV": 6.35, "highest_plasma_frequency_eV": 7.45, "resistivity_times_mean_free_path_along_best_axis_1e-16_ohm_m2": 10.2, "resistivity_times_mean_free_path_along_worst_axis_1e-16_ohm_m2": 13.1}, "structure": {"cell": {"a": 2.916, "c": 16.891}, "sites": [["Pd", "1a", 0, 0, 0], ["Pd", "2g", 0, 0, 0.1942], ["Pd", "2g", 0, 0, 0.3838], ["Au", "1d", 0.5, 0.5, 0.5], ["Zn", "2h", 0.5, 0.5, 0.0974], ["Zn", "2h", 0.5, 0.5, 0.2921]], "relaxed_in": "r²SCAN", "starting_structure": "a calculated one from the Alexandria database"}, "ground_state": {"method": "r²SCAN", "program": "dft", "energy_above_hull_meV_per_atom": 2, "magnetic_order": "none"}, "notes_on_the_results": {"notes": ["The plasma frequency is 6.35 eV in the ab plane and 7.45 along c, with a root mean square of 6.73. On their own k-mesh, these sums have 0.22 states per eV and atom at the Fermi level.", "The resistivity times λ is 13.1 × 10⁻¹⁶ Ω m² in the ab plane and 10.2 along c, with a harmonic mean of 12.0."]}, "run_times": {"this_property": ["r²SCAN single point with band energies (10 atoms, 392 k-points, bands at 63 k-points): 19 s on 4 vCPUs (AMD EPYC).", "r²SCAN single point with band energies, 2 runs (10 atoms, 392 k-points): 12 s (bands at 156 k-points) and 16 s (bands at 320 k-points) on 16 vCPUs (AMD EPYC).", "BoltzTraP2, band interpolation and Boltzmann transport, 2 runs (10 atoms, 9 bands): 12 s (63 irreducible k-points) and 14 s (156 irreducible k-points) on 4 vCPUs (AMD EPYC).", "Together these used 10 vCPU-minutes."]}}